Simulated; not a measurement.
{"formula": "Sc5NiIn4", "space_group": "P4/mmm", "property": "magnetic moments under pressure", "method": {"name": "r²SCAN, from cells of slightly less and more volume with the shape and atoms relaxed, at 0 K", "program": "dft", "known_error": "In our tests of r²SCAN on three strongly magnetic metals, the net moment's fall with pressure was within 12% of the measured one in two of them, but three times too small in YFe₂, and in 29 crystals whose d ln m/d ln V was 1 or more, another meta-GGA found no magnetic order in half, and typically differed by a factor of two in the rest."}, "notes": ["The remaining notes are on the crystal's structure and ground state.", "r²SCAN can give a metal moments that are too large, or that the real one lacks, and can choose the wrong order."], "caution": "The crystal's structure or ground state is in some doubt; see the notes after the results.", "structure": {"cell": {"a": 3.199, "c": 20.492}, "sites": [["Sc", "1a", 0, 0, 0], ["Sc", "2g", 0, 0, 0.2129], ["Sc", "2g", 0, 0, 0.4258], ["Ni", "1d", 0.5, 0.5, 0.5], ["In", "2h", 0.5, 0.5, 0.1063], ["In", "2h", 0.5, 0.5, 0.318]], "relaxed_in": "r²SCAN", "starting_structure": "a calculated one from the Alexandria database"}, "values": {"log_moment_slope_with_log_volume": 0.58, "hydrostatic_bulk_modulus_GPa": 77.8}, "ground_state": {"method": "r²SCAN", "program": "dft", "energy_above_hull_meV_per_atom": 28, "magnetic_order": "ferrimagnetic", "kind_of_order_is_decided_in_this_method": false}, "notes_on_the_results": {"notes": ["With 2% less and more volume (steps of 0.02 in ln V), and the shape and atoms relaxed, in the same magnetic order, the pressure changes by +1.63 and −1.49 GPa, which is a bulk modulus of 77.8 GPa. Each 1% of volume changes a by 0.34% and c by 0.33%.", "The integral of the spin density's size, which is 0.18 μB per atom, changes by −1.15% when squeezed and by +1.17% when stretched, so d ln m/d ln V is 0.58. The net moment changes by −0.001 and 0.000 μB per formula unit.", "The remaining notes are on the crystal's structure and ground state.", "The magnetic order is undecided, since the lowest states are too close to rank with confidence."]}, "run_times": {"this_property": ["r²SCAN relaxation in a fixed cell, 5 runs (10 atoms, 484 k-points, spin-polarised): from 13 s to 53 s (both of those: 2 steps) on 16 vCPUs, summing to 2.9 min."]}}